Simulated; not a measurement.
{"series": "Quadrupole couplings: added H atoms in amorphous In–Ga–Zn oxides with In:Ga = 5:1", "what_changes": "Zn's share of the cations, and the rate of cooling where the members' names differ in it", "about": "These values are gathered from the members' own records, and the series may have further members that aren't given here. A pair of members is compared in the methods that have both. The methods disagree on it if two put it in opposite orders, each by more than any stated margin, and it's otherwise too close to tell if one is within that margin. Signs are counted likewise. A percentage is null where the mean size is within the margin. Agreement between methods doesn't show that they're right.", "quantities": [{"quantity": "the mean over a film of the size of ²H's C_Q at a hydroxyl's H at charge +1, in MHz", "methods_and_checks": ["Plane-wave PAW DFT in VASP 6.6.1, with the potentials In_d, Ga_d_GW, Zn, O and H, at 450 eV, in a periodic amorphous cell of about 72 metal atoms, made self-consistent at the one k-point (¼, ¼, ¼). Each run begins with a rough one in PBEsol, which in a charged cell gives a BRMIX warning, as it starts from neutral atoms. Every run is a single point at a structure that r²SCAN relaxed in our DFT code, in a cell that a learned potential had quenched. A defect's structure is a minimum from a search about one site. It needn't be the lowest there, nor its charge the stable one. The cell has one defect for about 100 O, and a uniform background cancels any charge. Its O are matched to the perfect film's by the least movement, which also names any vacant site, and a distance from the defect is from the nearest of that site and its H. r²SCAN and LAK are meta-GGAs, and HSE06 is a screened hybrid. A quadrupole coupling, as NMR sees it, is C_Q = eQV_zz/h, where V_zz is the largest principal value in size of the electric field gradient at the nucleus, with the atoms at rest and no spin. η is that tensor's asymmetry, from 0 to 1, and near 1 the sign of C_Q means little. Q is 2.85783 for ²H, −25.58 for ¹⁷O, 772 for ¹¹⁵In, 107 for ⁷¹Ga and 122 for ⁶⁷Zn, in mb (Pyykkö, Mol. Phys. 116, 1328, 2018), the last good to 8%. The cores are frozen, so their polarisation is left out. The atoms described are any H, any hydroxyl's O, the nearest metal to any H on metal and, where electrons are trapped, the nearby metal or pair of metals whose spheres gain most s electrons in r²SCAN. Beside an H, those must also match the metals that hold the electrons in our DFT code. If that leaves no O or no metal, the most changed one is added, which is that within 4 Å whose 1s level the defect moves most, up or down. In, Ga and Zn count as bonded to O within 2.65, 2.35 and 2.5 Å, and to H within 2.45, 2.2 and 2.25, and H to O within 1.3. Against PySCF's r²SCAN with all electrons in 11 small molecules, the gradients at In, Ga and Zn were on average 10 to 12% too small with the usual potentials, and 2 to 4% with semicore ones, which free the next s and p shells. With either they were about 4% too small at O, and 3% too large at H. In four cells of amorphous InGaZnO₄, semicore potentials raised In's by 10%, Ga's by 9% and Zn's by 4%. No value here is corrected for that. In five defects' cells with the usual potentials, a cutoff of 600 eV or four k-points moved an element's in r²SCAN by under 1% on average. No larger cell was tried, and no second code has repeated a film. Against seven measured couplings of Zn, Ga and O in crystalline oxides and hydroxides, r²SCAN's median miss was 20%, which misses our bar of 15%, LAK's 20% and HSE06's 18%. r²SCAN's were 20 to 26% too small at three Ga, 43% at the one Zn, and up to 17% too large at three O. With semicore potentials, which we tried afterwards, its median miss was 18%. We found none at In or H, or in a film. Sites with no such form, which can be most of them, give no value. Two sites that lead to one form count once, and a quantity is over those that have it in all its methods. The methods share their atoms, so they can agree on a difference that is only the sample's scatter."], "members": [{"member": "In:Ga:Zn = 5:1:3, cooled at 10 K/ps", "note": "Over 25 values, with a standard error of about 0.010. In 2, the form lies over another that a wider search found at its site. In 6, the form leaves a lasting rearrangement of the film. In 2, the form relaxes to another structure in HSE06.", "r²SCAN": 0.22, "LAK": 0.218, "HSE06": 0.221}, {"member": "In:Ga:Zn = 5:1:6, cooled at 10 K/ps", "note": "Over 30 values, with a standard error of about 0.009. In 6, the form leaves a lasting rearrangement of the film. In 3, the form lies over another that a wider search found at its site. In 1, the form relaxes to another structure in HSE06.", "r²SCAN": 0.24, "LAK": 0.238, "HSE06": 0.241}], "agreement": {"margin": 0.014, "all methods": {"on_each_member's_sign": {"agree": 2, "disagree": 0}, "on_each_pair's_order": {"agree": 1, "disagree": 0}}, "LAK against r²SCAN": {"on_each_member's_sign": {"agree": 2, "disagree": 0}, "on_each_pair's_order": {"agree": 1, "disagree": 0}, "mean_difference": -0.002, "mean_absolute_difference_as_percent_of_the_mean_size": 0.9, "mean_absolute_difference_in_changes_between_members_as_percent_of_their_mean_size": 0.0}, "HSE06 against r²SCAN": {"on_each_member's_sign": {"agree": 2, "disagree": 0}, "on_each_pair's_order": {"agree": 1, "disagree": 0}, "mean_difference": 0.001, "mean_absolute_difference_as_percent_of_the_mean_size": 0.4, "mean_absolute_difference_in_changes_between_members_as_percent_of_their_mean_size": 0.0}}}, {"quantity": "the mean over a film of the size of ²H's C_Q at a hydroxyl's H at charge −1 (with two electrons trapped on metals), in MHz", "methods_and_checks": ["Plane-wave PAW DFT in VASP 6.6.1, with the potentials In_d, Ga_d_GW, Zn, O and H, at 450 eV, in a periodic amorphous cell of about 72 metal atoms, made self-consistent at the one k-point (¼, ¼, ¼). Each run begins with a rough one in PBEsol, which in a charged cell gives a BRMIX warning, as it starts from neutral atoms. Every run is a single point at a structure that r²SCAN relaxed in our DFT code, in a cell that a learned potential had quenched. A defect's structure is a minimum from a search about one site. It needn't be the lowest there, nor its charge the stable one. The cell has one defect for about 100 O, and a uniform background cancels any charge. Its O are matched to the perfect film's by the least movement, which also names any vacant site, and a distance from the defect is from the nearest of that site and its H. r²SCAN and LAK are meta-GGAs, and HSE06 is a screened hybrid. A quadrupole coupling, as NMR sees it, is C_Q = eQV_zz/h, where V_zz is the largest principal value in size of the electric field gradient at the nucleus, with the atoms at rest and no spin. η is that tensor's asymmetry, from 0 to 1, and near 1 the sign of C_Q means little. Q is 2.85783 for ²H, −25.58 for ¹⁷O, 772 for ¹¹⁵In, 107 for ⁷¹Ga and 122 for ⁶⁷Zn, in mb (Pyykkö, Mol. Phys. 116, 1328, 2018), the last good to 8%. The cores are frozen, so their polarisation is left out. The atoms described are any H, any hydroxyl's O, the nearest metal to any H on metal and, where electrons are trapped, the nearby metal or pair of metals whose spheres gain most s electrons in r²SCAN. Beside an H, those must also match the metals that hold the electrons in our DFT code. If that leaves no O or no metal, the most changed one is added, which is that within 4 Å whose 1s level the defect moves most, up or down. In, Ga and Zn count as bonded to O within 2.65, 2.35 and 2.5 Å, and to H within 2.45, 2.2 and 2.25, and H to O within 1.3. Against PySCF's r²SCAN with all electrons in 11 small molecules, the gradients at In, Ga and Zn were on average 10 to 12% too small with the usual potentials, and 2 to 4% with semicore ones, which free the next s and p shells. With either they were about 4% too small at O, and 3% too large at H. In four cells of amorphous InGaZnO₄, semicore potentials raised In's by 10%, Ga's by 9% and Zn's by 4%. No value here is corrected for that. In five defects' cells with the usual potentials, a cutoff of 600 eV or four k-points moved an element's in r²SCAN by under 1% on average. No larger cell was tried, and no second code has repeated a film. Against seven measured couplings of Zn, Ga and O in crystalline oxides and hydroxides, r²SCAN's median miss was 20%, which misses our bar of 15%, LAK's 20% and HSE06's 18%. r²SCAN's were 20 to 26% too small at three Ga, 43% at the one Zn, and up to 17% too large at three O. With semicore potentials, which we tried afterwards, its median miss was 18%. We found none at In or H, or in a film. Sites with no such form, which can be most of them, give no value. Two sites that lead to one form count once, and a quantity is over those that have it in all its methods. The methods share their atoms, so they can agree on a difference that is only the sample's scatter."], "members": [{"member": "In:Ga:Zn = 5:1:3, cooled at 10 K/ps", "note": "Over 26 values, with a standard error of about 0.012. In 20, the form is shallow in r²SCAN, and may ionise in a larger cell. In 7, the form lies over another that a wider search found at its site. In 26, the form is of a sort that in HSE06 is almost never as stable as charge +1, except in Ga-rich films with no In. In 18, the form leaves a lasting rearrangement of the film. In 3, the form relaxes to another structure in HSE06.", "r²SCAN": 0.21, "LAK": 0.208, "HSE06": 0.211}, {"member": "In:Ga:Zn = 5:1:6, cooled at 10 K/ps", "note": "Over 31 values, with a standard error of about 0.007. In 19, the form leaves a lasting rearrangement of the film. In 31, the form is of a sort that in HSE06 is almost never as stable as charge +1, except in Ga-rich films with no In. In 26, the form is shallow in r²SCAN, and may ionise in a larger cell. In 3, the form relaxes to another structure in HSE06. In 9, the form lies over another that a wider search found at its site.", "r²SCAN": 0.246, "LAK": 0.245, "HSE06": 0.247}], "agreement": {"margin": 0.017, "all methods": {"on_each_member's_sign": {"agree": 2, "disagree": 0}, "on_each_pair's_order": {"agree": 1, "disagree": 0}}, "LAK against r²SCAN": {"on_each_member's_sign": {"agree": 2, "disagree": 0}, "on_each_pair's_order": {"agree": 1, "disagree": 0}, "mean_difference": -0.0015, "mean_absolute_difference_as_percent_of_the_mean_size": 0.7, "mean_absolute_difference_in_changes_between_members_as_percent_of_their_mean_size": 2.8}, "HSE06 against r²SCAN": {"on_each_member's_sign": {"agree": 2, "disagree": 0}, "on_each_pair's_order": {"agree": 1, "disagree": 0}, "mean_difference": 0.001, "mean_absolute_difference_as_percent_of_the_mean_size": 0.4, "mean_absolute_difference_in_changes_between_members_as_percent_of_their_mean_size": 0.0}}}, {"quantity": "the mean over a film of the size of ²H's C_Q at an H on metal at charge −1, in MHz", "methods_and_checks": ["Plane-wave PAW DFT in VASP 6.6.1, with the potentials In_d, Ga_d_GW, Zn, O and H, at 450 eV, in a periodic amorphous cell of about 72 metal atoms, made self-consistent at the one k-point (¼, ¼, ¼). Each run begins with a rough one in PBEsol, which in a charged cell gives a BRMIX warning, as it starts from neutral atoms. Every run is a single point at a structure that r²SCAN relaxed in our DFT code, in a cell that a learned potential had quenched. A defect's structure is a minimum from a search about one site. It needn't be the lowest there, nor its charge the stable one. The cell has one defect for about 100 O, and a uniform background cancels any charge. Its O are matched to the perfect film's by the least movement, which also names any vacant site, and a distance from the defect is from the nearest of that site and its H. r²SCAN and LAK are meta-GGAs, and HSE06 is a screened hybrid. A quadrupole coupling, as NMR sees it, is C_Q = eQV_zz/h, where V_zz is the largest principal value in size of the electric field gradient at the nucleus, with the atoms at rest and no spin. η is that tensor's asymmetry, from 0 to 1, and near 1 the sign of C_Q means little. Q is 2.85783 for ²H, −25.58 for ¹⁷O, 772 for ¹¹⁵In, 107 for ⁷¹Ga and 122 for ⁶⁷Zn, in mb (Pyykkö, Mol. Phys. 116, 1328, 2018), the last good to 8%. The cores are frozen, so their polarisation is left out. The atoms described are any H, any hydroxyl's O, the nearest metal to any H on metal and, where electrons are trapped, the nearby metal or pair of metals whose spheres gain most s electrons in r²SCAN. Beside an H, those must also match the metals that hold the electrons in our DFT code. If that leaves no O or no metal, the most changed one is added, which is that within 4 Å whose 1s level the defect moves most, up or down. In, Ga and Zn count as bonded to O within 2.65, 2.35 and 2.5 Å, and to H within 2.45, 2.2 and 2.25, and H to O within 1.3. Against PySCF's r²SCAN with all electrons in 11 small molecules, the gradients at In, Ga and Zn were on average 10 to 12% too small with the usual potentials, and 2 to 4% with semicore ones, which free the next s and p shells. With either they were about 4% too small at O, and 3% too large at H. In four cells of amorphous InGaZnO₄, semicore potentials raised In's by 10%, Ga's by 9% and Zn's by 4%. No value here is corrected for that. In five defects' cells with the usual potentials, a cutoff of 600 eV or four k-points moved an element's in r²SCAN by under 1% on average. No larger cell was tried, and no second code has repeated a film. Against seven measured couplings of Zn, Ga and O in crystalline oxides and hydroxides, r²SCAN's median miss was 20%, which misses our bar of 15%, LAK's 20% and HSE06's 18%. r²SCAN's were 20 to 26% too small at three Ga, 43% at the one Zn, and up to 17% too large at three O. With semicore potentials, which we tried afterwards, its median miss was 18%. We found none at In or H, or in a film. Sites with no such form, which can be most of them, give no value. Two sites that lead to one form count once, and a quantity is over those that have it in all its methods. The methods share their atoms, so they can agree on a difference that is only the sample's scatter."], "members": [{"member": "In:Ga:Zn = 5:1:3, cooled at 10 K/ps", "note": "Over 24 values, with a standard error of about 0.004. In 24, the form is of a sort that usually isn't the lowest at this charge. In 6, the form leaves a lasting rearrangement of the film."}, {"member": "In:Ga:Zn = 5:1:6, cooled at 10 K/ps", "note": "Over 28 values, with a standard error of about 0.003. In 28, the form is of a sort that usually isn't the lowest at this charge. In 8, the form leaves a lasting rearrangement of the film.", "r²SCAN": 0.051}]}, {"quantity": "the mean over a film of the size of ¹¹⁵In's C_Q at a metal with a share of the trapped electrons at charge −1 (with two electrons trapped on metals), in MHz", "methods_and_checks": ["Plane-wave PAW DFT in VASP 6.6.1, with the potentials In_d, Ga_d_GW, Zn, O and H, at 450 eV, in a periodic amorphous cell of about 72 metal atoms, made self-consistent at the one k-point (¼, ¼, ¼). Each run begins with a rough one in PBEsol, which in a charged cell gives a BRMIX warning, as it starts from neutral atoms. Every run is a single point at a structure that r²SCAN relaxed in our DFT code, in a cell that a learned potential had quenched. A defect's structure is a minimum from a search about one site. It needn't be the lowest there, nor its charge the stable one. The cell has one defect for about 100 O, and a uniform background cancels any charge. Its O are matched to the perfect film's by the least movement, which also names any vacant site, and a distance from the defect is from the nearest of that site and its H. r²SCAN and LAK are meta-GGAs, and HSE06 is a screened hybrid. A quadrupole coupling, as NMR sees it, is C_Q = eQV_zz/h, where V_zz is the largest principal value in size of the electric field gradient at the nucleus, with the atoms at rest and no spin. η is that tensor's asymmetry, from 0 to 1, and near 1 the sign of C_Q means little. Q is 2.85783 for ²H, −25.58 for ¹⁷O, 772 for ¹¹⁵In, 107 for ⁷¹Ga and 122 for ⁶⁷Zn, in mb (Pyykkö, Mol. Phys. 116, 1328, 2018), the last good to 8%. The cores are frozen, so their polarisation is left out. The atoms described are any H, any hydroxyl's O, the nearest metal to any H on metal and, where electrons are trapped, the nearby metal or pair of metals whose spheres gain most s electrons in r²SCAN. Beside an H, those must also match the metals that hold the electrons in our DFT code. If that leaves no O or no metal, the most changed one is added, which is that within 4 Å whose 1s level the defect moves most, up or down. In, Ga and Zn count as bonded to O within 2.65, 2.35 and 2.5 Å, and to H within 2.45, 2.2 and 2.25, and H to O within 1.3. Against PySCF's r²SCAN with all electrons in 11 small molecules, the gradients at In, Ga and Zn were on average 10 to 12% too small with the usual potentials, and 2 to 4% with semicore ones, which free the next s and p shells. With either they were about 4% too small at O, and 3% too large at H. In four cells of amorphous InGaZnO₄, semicore potentials raised In's by 10%, Ga's by 9% and Zn's by 4%. No value here is corrected for that. In five defects' cells with the usual potentials, a cutoff of 600 eV or four k-points moved an element's in r²SCAN by under 1% on average. No larger cell was tried, and no second code has repeated a film. Against seven measured couplings of Zn, Ga and O in crystalline oxides and hydroxides, r²SCAN's median miss was 20%, which misses our bar of 15%, LAK's 20% and HSE06's 18%. r²SCAN's were 20 to 26% too small at three Ga, 43% at the one Zn, and up to 17% too large at three O. With semicore potentials, which we tried afterwards, its median miss was 18%. We found none at In or H, or in a film. Sites with no such form, which can be most of them, give no value. Two sites that lead to one form count once, and a quantity is over those that have it in all its methods. The methods share their atoms, so they can agree on a difference that is only the sample's scatter."], "members": [{"member": "In:Ga:Zn = 5:1:3, cooled at 10 K/ps", "note": "Over 32 values, with a standard error of about 15. In 25, the form is shallow in r²SCAN, and may ionise in a larger cell. In 8, the form lies over another that a wider search found at its site. In 32, the form is of a sort that in HSE06 is almost never as stable as charge +1, except in Ga-rich films with no In. In 23, the form leaves a lasting rearrangement of the film. In 4, the form relaxes to another structure in HSE06.", "r²SCAN": 233.0, "LAK": 243.0, "HSE06": 250.0}, {"member": "In:Ga:Zn = 5:1:6, cooled at 10 K/ps", "note": "Over 34 values, with a standard error of about 15. In 21, the form leaves a lasting rearrangement of the film. In 34, the form is of a sort that in HSE06 is almost never as stable as charge +1, except in Ga-rich films with no In. In 28, the form is shallow in r²SCAN, and may ionise in a larger cell. In 3, the form relaxes to another structure in HSE06. In 9, the form lies over another that a wider search found at its site.", "r²SCAN": 290.0, "LAK": 301.0, "HSE06": 310.0}], "agreement": {"margin": 22.0, "all methods": {"on_each_member's_sign": {"agree": 2, "disagree": 0}, "on_each_pair's_order": {"agree": 1, "disagree": 0}}, "LAK against r²SCAN": {"on_each_member's_sign": {"agree": 2, "disagree": 0}, "on_each_pair's_order": {"agree": 1, "disagree": 0}, "mean_difference": 10.5, "mean_absolute_difference_as_percent_of_the_mean_size": 4.0, "mean_absolute_difference_in_changes_between_members_as_percent_of_their_mean_size": 1.8}, "HSE06 against r²SCAN": {"on_each_member's_sign": {"agree": 2, "disagree": 0}, "on_each_pair's_order": {"agree": 1, "disagree": 0}, "mean_absolute_difference_as_percent_of_the_mean_size": 7.1, "mean_absolute_difference_in_changes_between_members_as_percent_of_their_mean_size": 5.3}}}, {"quantity": "the mean over a film of the size of ¹¹⁵In's C_Q at the most changed metal within 4 Å at charge +1, in MHz", "methods_and_checks": ["Plane-wave PAW DFT in VASP 6.6.1, with the potentials In_d, Ga_d_GW, Zn, O and H, at 450 eV, in a periodic amorphous cell of about 72 metal atoms, made self-consistent at the one k-point (¼, ¼, ¼). Each run begins with a rough one in PBEsol, which in a charged cell gives a BRMIX warning, as it starts from neutral atoms. Every run is a single point at a structure that r²SCAN relaxed in our DFT code, in a cell that a learned potential had quenched. A defect's structure is a minimum from a search about one site. It needn't be the lowest there, nor its charge the stable one. The cell has one defect for about 100 O, and a uniform background cancels any charge. Its O are matched to the perfect film's by the least movement, which also names any vacant site, and a distance from the defect is from the nearest of that site and its H. r²SCAN and LAK are meta-GGAs, and HSE06 is a screened hybrid. A quadrupole coupling, as NMR sees it, is C_Q = eQV_zz/h, where V_zz is the largest principal value in size of the electric field gradient at the nucleus, with the atoms at rest and no spin. η is that tensor's asymmetry, from 0 to 1, and near 1 the sign of C_Q means little. Q is 2.85783 for ²H, −25.58 for ¹⁷O, 772 for ¹¹⁵In, 107 for ⁷¹Ga and 122 for ⁶⁷Zn, in mb (Pyykkö, Mol. Phys. 116, 1328, 2018), the last good to 8%. The cores are frozen, so their polarisation is left out. The atoms described are any H, any hydroxyl's O, the nearest metal to any H on metal and, where electrons are trapped, the nearby metal or pair of metals whose spheres gain most s electrons in r²SCAN. Beside an H, those must also match the metals that hold the electrons in our DFT code. If that leaves no O or no metal, the most changed one is added, which is that within 4 Å whose 1s level the defect moves most, up or down. In, Ga and Zn count as bonded to O within 2.65, 2.35 and 2.5 Å, and to H within 2.45, 2.2 and 2.25, and H to O within 1.3. Against PySCF's r²SCAN with all electrons in 11 small molecules, the gradients at In, Ga and Zn were on average 10 to 12% too small with the usual potentials, and 2 to 4% with semicore ones, which free the next s and p shells. With either they were about 4% too small at O, and 3% too large at H. In four cells of amorphous InGaZnO₄, semicore potentials raised In's by 10%, Ga's by 9% and Zn's by 4%. No value here is corrected for that. In five defects' cells with the usual potentials, a cutoff of 600 eV or four k-points moved an element's in r²SCAN by under 1% on average. No larger cell was tried, and no second code has repeated a film. Against seven measured couplings of Zn, Ga and O in crystalline oxides and hydroxides, r²SCAN's median miss was 20%, which misses our bar of 15%, LAK's 20% and HSE06's 18%. r²SCAN's were 20 to 26% too small at three Ga, 43% at the one Zn, and up to 17% too large at three O. With semicore potentials, which we tried afterwards, its median miss was 18%. We found none at In or H, or in a film. Sites with no such form, which can be most of them, give no value. Two sites that lead to one form count once, and a quantity is over those that have it in all its methods. The methods share their atoms, so they can agree on a difference that is only the sample's scatter."], "members": [{"member": "In:Ga:Zn = 5:1:3, cooled at 10 K/ps", "note": "Over 14 values, with a standard error of about 21. In 1, the form lies over another that a wider search found at its site. In 3, the form leaves a lasting rearrangement of the film. In 1, the form relaxes to another structure in HSE06.", "r²SCAN": 222.0, "LAK": 220.0, "HSE06": 233.0}, {"member": "In:Ga:Zn = 5:1:6, cooled at 10 K/ps", "note": "Over 13 values, with a standard error of about 18. In 3, the form leaves a lasting rearrangement of the film. In 3, the form lies over another that a wider search found at its site.", "r²SCAN": 224.0, "LAK": 222.0, "HSE06": 237.0}], "agreement": {"margin": 30.0, "all methods": {"on_each_member's_sign": {"agree": 2, "disagree": 0}, "on_each_pair's_order": {"agree": 0, "disagree": 0, "too_close_to_tell": 1}}, "LAK against r²SCAN": {"on_each_member's_sign": {"agree": 2, "disagree": 0}, "on_each_pair's_order": {"agree": 0, "disagree": 0, "too_close_to_tell": 1}, "mean_difference": -2.0, "mean_absolute_difference_as_percent_of_the_mean_size": 0.9, "mean_absolute_difference_in_changes_between_members_as_percent_of_their_mean_size": null}, "HSE06 against r²SCAN": {"on_each_member's_sign": {"agree": 2, "disagree": 0}, "on_each_pair's_order": {"agree": 0, "disagree": 0, "too_close_to_tell": 1}, "mean_difference": 12.0, "mean_absolute_difference_as_percent_of_the_mean_size": 5.4, "mean_absolute_difference_in_changes_between_members_as_percent_of_their_mean_size": null}}}, {"quantity": "the mean over a film of the size of ¹¹⁵In's C_Q at the nearest metal to an H on metal at charge −1, in MHz", "methods_and_checks": ["Plane-wave PAW DFT in VASP 6.6.1, with the potentials In_d, Ga_d_GW, Zn, O and H, at 450 eV, in a periodic amorphous cell of about 72 metal atoms, made self-consistent at the one k-point (¼, ¼, ¼). Each run begins with a rough one in PBEsol, which in a charged cell gives a BRMIX warning, as it starts from neutral atoms. Every run is a single point at a structure that r²SCAN relaxed in our DFT code, in a cell that a learned potential had quenched. A defect's structure is a minimum from a search about one site. It needn't be the lowest there, nor its charge the stable one. The cell has one defect for about 100 O, and a uniform background cancels any charge. Its O are matched to the perfect film's by the least movement, which also names any vacant site, and a distance from the defect is from the nearest of that site and its H. r²SCAN and LAK are meta-GGAs, and HSE06 is a screened hybrid. A quadrupole coupling, as NMR sees it, is C_Q = eQV_zz/h, where V_zz is the largest principal value in size of the electric field gradient at the nucleus, with the atoms at rest and no spin. η is that tensor's asymmetry, from 0 to 1, and near 1 the sign of C_Q means little. Q is 2.85783 for ²H, −25.58 for ¹⁷O, 772 for ¹¹⁵In, 107 for ⁷¹Ga and 122 for ⁶⁷Zn, in mb (Pyykkö, Mol. Phys. 116, 1328, 2018), the last good to 8%. The cores are frozen, so their polarisation is left out. The atoms described are any H, any hydroxyl's O, the nearest metal to any H on metal and, where electrons are trapped, the nearby metal or pair of metals whose spheres gain most s electrons in r²SCAN. Beside an H, those must also match the metals that hold the electrons in our DFT code. If that leaves no O or no metal, the most changed one is added, which is that within 4 Å whose 1s level the defect moves most, up or down. In, Ga and Zn count as bonded to O within 2.65, 2.35 and 2.5 Å, and to H within 2.45, 2.2 and 2.25, and H to O within 1.3. Against PySCF's r²SCAN with all electrons in 11 small molecules, the gradients at In, Ga and Zn were on average 10 to 12% too small with the usual potentials, and 2 to 4% with semicore ones, which free the next s and p shells. With either they were about 4% too small at O, and 3% too large at H. In four cells of amorphous InGaZnO₄, semicore potentials raised In's by 10%, Ga's by 9% and Zn's by 4%. No value here is corrected for that. In five defects' cells with the usual potentials, a cutoff of 600 eV or four k-points moved an element's in r²SCAN by under 1% on average. No larger cell was tried, and no second code has repeated a film. Against seven measured couplings of Zn, Ga and O in crystalline oxides and hydroxides, r²SCAN's median miss was 20%, which misses our bar of 15%, LAK's 20% and HSE06's 18%. r²SCAN's were 20 to 26% too small at three Ga, 43% at the one Zn, and up to 17% too large at three O. With semicore potentials, which we tried afterwards, its median miss was 18%. We found none at In or H, or in a film. Sites with no such form, which can be most of them, give no value. Two sites that lead to one form count once, and a quantity is over those that have it in all its methods. The methods share their atoms, so they can agree on a difference that is only the sample's scatter."], "members": [{"member": "In:Ga:Zn = 5:1:3, cooled at 10 K/ps", "note": "Over 13 values, with a standard error of about 23. In 13, the form is of a sort that usually isn't the lowest at this charge. In 3, the form leaves a lasting rearrangement of the film."}, {"member": "In:Ga:Zn = 5:1:6, cooled at 10 K/ps", "note": "Over 9 values, with a standard error of about 10. In 9, the form is of a sort that usually isn't the lowest at this charge. In 2, the form leaves a lasting rearrangement of the film."}]}, {"quantity": "the mean over a film of the size of ¹⁷O's C_Q at a hydroxyl's O at charge +1, in MHz", "methods_and_checks": ["Plane-wave PAW DFT in VASP 6.6.1, with the potentials In_d, Ga_d_GW, Zn, O and H, at 450 eV, in a periodic amorphous cell of about 72 metal atoms, made self-consistent at the one k-point (¼, ¼, ¼). Each run begins with a rough one in PBEsol, which in a charged cell gives a BRMIX warning, as it starts from neutral atoms. Every run is a single point at a structure that r²SCAN relaxed in our DFT code, in a cell that a learned potential had quenched. A defect's structure is a minimum from a search about one site. It needn't be the lowest there, nor its charge the stable one. The cell has one defect for about 100 O, and a uniform background cancels any charge. Its O are matched to the perfect film's by the least movement, which also names any vacant site, and a distance from the defect is from the nearest of that site and its H. r²SCAN and LAK are meta-GGAs, and HSE06 is a screened hybrid. A quadrupole coupling, as NMR sees it, is C_Q = eQV_zz/h, where V_zz is the largest principal value in size of the electric field gradient at the nucleus, with the atoms at rest and no spin. η is that tensor's asymmetry, from 0 to 1, and near 1 the sign of C_Q means little. Q is 2.85783 for ²H, −25.58 for ¹⁷O, 772 for ¹¹⁵In, 107 for ⁷¹Ga and 122 for ⁶⁷Zn, in mb (Pyykkö, Mol. Phys. 116, 1328, 2018), the last good to 8%. The cores are frozen, so their polarisation is left out. The atoms described are any H, any hydroxyl's O, the nearest metal to any H on metal and, where electrons are trapped, the nearby metal or pair of metals whose spheres gain most s electrons in r²SCAN. Beside an H, those must also match the metals that hold the electrons in our DFT code. If that leaves no O or no metal, the most changed one is added, which is that within 4 Å whose 1s level the defect moves most, up or down. In, Ga and Zn count as bonded to O within 2.65, 2.35 and 2.5 Å, and to H within 2.45, 2.2 and 2.25, and H to O within 1.3. Against PySCF's r²SCAN with all electrons in 11 small molecules, the gradients at In, Ga and Zn were on average 10 to 12% too small with the usual potentials, and 2 to 4% with semicore ones, which free the next s and p shells. With either they were about 4% too small at O, and 3% too large at H. In four cells of amorphous InGaZnO₄, semicore potentials raised In's by 10%, Ga's by 9% and Zn's by 4%. No value here is corrected for that. In five defects' cells with the usual potentials, a cutoff of 600 eV or four k-points moved an element's in r²SCAN by under 1% on average. No larger cell was tried, and no second code has repeated a film. Against seven measured couplings of Zn, Ga and O in crystalline oxides and hydroxides, r²SCAN's median miss was 20%, which misses our bar of 15%, LAK's 20% and HSE06's 18%. r²SCAN's were 20 to 26% too small at three Ga, 43% at the one Zn, and up to 17% too large at three O. With semicore potentials, which we tried afterwards, its median miss was 18%. We found none at In or H, or in a film. Sites with no such form, which can be most of them, give no value. Two sites that lead to one form count once, and a quantity is over those that have it in all its methods. The methods share their atoms, so they can agree on a difference that is only the sample's scatter."], "members": [{"member": "In:Ga:Zn = 5:1:3, cooled at 10 K/ps", "note": "Over 25 values, with a standard error of about 0.21. In 2, the form lies over another that a wider search found at its site. In 6, the form leaves a lasting rearrangement of the film. In 2, the form relaxes to another structure in HSE06.", "r²SCAN": 4.91, "LAK": 5.16, "HSE06": 4.93}, {"member": "In:Ga:Zn = 5:1:6, cooled at 10 K/ps", "note": "Over 30 values, with a standard error of about 0.21. In 6, the form leaves a lasting rearrangement of the film. In 3, the form lies over another that a wider search found at its site. In 1, the form relaxes to another structure in HSE06.", "r²SCAN": 5.32, "LAK": 5.59, "HSE06": 5.34}], "agreement": {"margin": 0.3, "all methods": {"on_each_member's_sign": {"agree": 2, "disagree": 0}, "on_each_pair's_order": {"agree": 1, "disagree": 0}}, "LAK against r²SCAN": {"on_each_member's_sign": {"agree": 2, "disagree": 0}, "on_each_pair's_order": {"agree": 1, "disagree": 0}, "mean_difference": 0.26, "mean_absolute_difference_as_percent_of_the_mean_size": 5.1, "mean_absolute_difference_in_changes_between_members_as_percent_of_their_mean_size": 4.9}, "HSE06 against r²SCAN": {"on_each_member's_sign": {"agree": 2, "disagree": 0}, "on_each_pair's_order": {"agree": 1, "disagree": 0}, "mean_difference": 0.02, "mean_absolute_difference_as_percent_of_the_mean_size": 0.4, "mean_absolute_difference_in_changes_between_members_as_percent_of_their_mean_size": 0.0}}}, {"quantity": "the mean over a film of the size of ¹⁷O's C_Q at a hydroxyl's O at charge −1 (with two electrons trapped on metals), in MHz", "methods_and_checks": ["Plane-wave PAW DFT in VASP 6.6.1, with the potentials In_d, Ga_d_GW, Zn, O and H, at 450 eV, in a periodic amorphous cell of about 72 metal atoms, made self-consistent at the one k-point (¼, ¼, ¼). Each run begins with a rough one in PBEsol, which in a charged cell gives a BRMIX warning, as it starts from neutral atoms. Every run is a single point at a structure that r²SCAN relaxed in our DFT code, in a cell that a learned potential had quenched. A defect's structure is a minimum from a search about one site. It needn't be the lowest there, nor its charge the stable one. The cell has one defect for about 100 O, and a uniform background cancels any charge. Its O are matched to the perfect film's by the least movement, which also names any vacant site, and a distance from the defect is from the nearest of that site and its H. r²SCAN and LAK are meta-GGAs, and HSE06 is a screened hybrid. A quadrupole coupling, as NMR sees it, is C_Q = eQV_zz/h, where V_zz is the largest principal value in size of the electric field gradient at the nucleus, with the atoms at rest and no spin. η is that tensor's asymmetry, from 0 to 1, and near 1 the sign of C_Q means little. Q is 2.85783 for ²H, −25.58 for ¹⁷O, 772 for ¹¹⁵In, 107 for ⁷¹Ga and 122 for ⁶⁷Zn, in mb (Pyykkö, Mol. Phys. 116, 1328, 2018), the last good to 8%. The cores are frozen, so their polarisation is left out. The atoms described are any H, any hydroxyl's O, the nearest metal to any H on metal and, where electrons are trapped, the nearby metal or pair of metals whose spheres gain most s electrons in r²SCAN. Beside an H, those must also match the metals that hold the electrons in our DFT code. If that leaves no O or no metal, the most changed one is added, which is that within 4 Å whose 1s level the defect moves most, up or down. In, Ga and Zn count as bonded to O within 2.65, 2.35 and 2.5 Å, and to H within 2.45, 2.2 and 2.25, and H to O within 1.3. Against PySCF's r²SCAN with all electrons in 11 small molecules, the gradients at In, Ga and Zn were on average 10 to 12% too small with the usual potentials, and 2 to 4% with semicore ones, which free the next s and p shells. With either they were about 4% too small at O, and 3% too large at H. In four cells of amorphous InGaZnO₄, semicore potentials raised In's by 10%, Ga's by 9% and Zn's by 4%. No value here is corrected for that. In five defects' cells with the usual potentials, a cutoff of 600 eV or four k-points moved an element's in r²SCAN by under 1% on average. No larger cell was tried, and no second code has repeated a film. Against seven measured couplings of Zn, Ga and O in crystalline oxides and hydroxides, r²SCAN's median miss was 20%, which misses our bar of 15%, LAK's 20% and HSE06's 18%. r²SCAN's were 20 to 26% too small at three Ga, 43% at the one Zn, and up to 17% too large at three O. With semicore potentials, which we tried afterwards, its median miss was 18%. We found none at In or H, or in a film. Sites with no such form, which can be most of them, give no value. Two sites that lead to one form count once, and a quantity is over those that have it in all its methods. The methods share their atoms, so they can agree on a difference that is only the sample's scatter."], "members": [{"member": "In:Ga:Zn = 5:1:3, cooled at 10 K/ps", "note": "Over 26 values, with a standard error of about 0.24. In 20, the form is shallow in r²SCAN, and may ionise in a larger cell. In 7, the form lies over another that a wider search found at its site. In 26, the form is of a sort that in HSE06 is almost never as stable as charge +1, except in Ga-rich films with no In. In 18, the form leaves a lasting rearrangement of the film. In 3, the form relaxes to another structure in HSE06.", "r²SCAN": 4.77, "LAK": 5.04, "HSE06": 4.81}, {"member": "In:Ga:Zn = 5:1:6, cooled at 10 K/ps", "note": "Over 31 values, with a standard error of about 0.20. In 19, the form leaves a lasting rearrangement of the film. In 31, the form is of a sort that in HSE06 is almost never as stable as charge +1, except in Ga-rich films with no In. In 26, the form is shallow in r²SCAN, and may ionise in a larger cell. In 3, the form relaxes to another structure in HSE06. In 9, the form lies over another that a wider search found at its site.", "r²SCAN": 5.45, "LAK": 5.71, "HSE06": 5.51}], "agreement": {"margin": 0.34, "all methods": {"on_each_member's_sign": {"agree": 2, "disagree": 0}, "on_each_pair's_order": {"agree": 1, "disagree": 0}}, "LAK against r²SCAN": {"on_each_member's_sign": {"agree": 2, "disagree": 0}, "on_each_pair's_order": {"agree": 1, "disagree": 0}, "mean_difference": 0.265, "mean_absolute_difference_as_percent_of_the_mean_size": 5.2, "mean_absolute_difference_in_changes_between_members_as_percent_of_their_mean_size": 1.5}, "HSE06 against r²SCAN": {"on_each_member's_sign": {"agree": 2, "disagree": 0}, "on_each_pair's_order": {"agree": 1, "disagree": 0}, "mean_difference": 0.05, "mean_absolute_difference_as_percent_of_the_mean_size": 1.0, "mean_absolute_difference_in_changes_between_members_as_percent_of_their_mean_size": 2.9}}}, {"quantity": "the mean over a film of the size of ¹⁷O's C_Q at the most changed O within 4 Å at charge −1, in MHz", "methods_and_checks": ["Plane-wave PAW DFT in VASP 6.6.1, with the potentials In_d, Ga_d_GW, Zn, O and H, at 450 eV, in a periodic amorphous cell of about 72 metal atoms, made self-consistent at the one k-point (¼, ¼, ¼). Each run begins with a rough one in PBEsol, which in a charged cell gives a BRMIX warning, as it starts from neutral atoms. Every run is a single point at a structure that r²SCAN relaxed in our DFT code, in a cell that a learned potential had quenched. A defect's structure is a minimum from a search about one site. It needn't be the lowest there, nor its charge the stable one. The cell has one defect for about 100 O, and a uniform background cancels any charge. Its O are matched to the perfect film's by the least movement, which also names any vacant site, and a distance from the defect is from the nearest of that site and its H. r²SCAN and LAK are meta-GGAs, and HSE06 is a screened hybrid. A quadrupole coupling, as NMR sees it, is C_Q = eQV_zz/h, where V_zz is the largest principal value in size of the electric field gradient at the nucleus, with the atoms at rest and no spin. η is that tensor's asymmetry, from 0 to 1, and near 1 the sign of C_Q means little. Q is 2.85783 for ²H, −25.58 for ¹⁷O, 772 for ¹¹⁵In, 107 for ⁷¹Ga and 122 for ⁶⁷Zn, in mb (Pyykkö, Mol. Phys. 116, 1328, 2018), the last good to 8%. The cores are frozen, so their polarisation is left out. The atoms described are any H, any hydroxyl's O, the nearest metal to any H on metal and, where electrons are trapped, the nearby metal or pair of metals whose spheres gain most s electrons in r²SCAN. Beside an H, those must also match the metals that hold the electrons in our DFT code. If that leaves no O or no metal, the most changed one is added, which is that within 4 Å whose 1s level the defect moves most, up or down. In, Ga and Zn count as bonded to O within 2.65, 2.35 and 2.5 Å, and to H within 2.45, 2.2 and 2.25, and H to O within 1.3. Against PySCF's r²SCAN with all electrons in 11 small molecules, the gradients at In, Ga and Zn were on average 10 to 12% too small with the usual potentials, and 2 to 4% with semicore ones, which free the next s and p shells. With either they were about 4% too small at O, and 3% too large at H. In four cells of amorphous InGaZnO₄, semicore potentials raised In's by 10%, Ga's by 9% and Zn's by 4%. No value here is corrected for that. In five defects' cells with the usual potentials, a cutoff of 600 eV or four k-points moved an element's in r²SCAN by under 1% on average. No larger cell was tried, and no second code has repeated a film. Against seven measured couplings of Zn, Ga and O in crystalline oxides and hydroxides, r²SCAN's median miss was 20%, which misses our bar of 15%, LAK's 20% and HSE06's 18%. r²SCAN's were 20 to 26% too small at three Ga, 43% at the one Zn, and up to 17% too large at three O. With semicore potentials, which we tried afterwards, its median miss was 18%. We found none at In or H, or in a film. Sites with no such form, which can be most of them, give no value. Two sites that lead to one form count once, and a quantity is over those that have it in all its methods. The methods share their atoms, so they can agree on a difference that is only the sample's scatter."], "members": [{"member": "In:Ga:Zn = 5:1:3, cooled at 10 K/ps", "note": "Over 24 values, with a standard error of about 0.30. In 24, the form is of a sort that usually isn't the lowest at this charge. In 6, the form leaves a lasting rearrangement of the film."}, {"member": "In:Ga:Zn = 5:1:6, cooled at 10 K/ps", "note": "Over 28 values, with a standard error of about 0.22. In 28, the form is of a sort that usually isn't the lowest at this charge. In 8, the form leaves a lasting rearrangement of the film.", "r²SCAN": 3.19, "LAK": 3.0, "HSE06": 3.34}]}, {"quantity": "the mean over a film of the size of ⁶⁷Zn's C_Q at a metal with a share of the trapped electrons at charge −1 (with two electrons trapped on metals), in MHz", "methods_and_checks": ["Plane-wave PAW DFT in VASP 6.6.1, with the potentials In_d, Ga_d_GW, Zn, O and H, at 450 eV, in a periodic amorphous cell of about 72 metal atoms, made self-consistent at the one k-point (¼, ¼, ¼). Each run begins with a rough one in PBEsol, which in a charged cell gives a BRMIX warning, as it starts from neutral atoms. Every run is a single point at a structure that r²SCAN relaxed in our DFT code, in a cell that a learned potential had quenched. A defect's structure is a minimum from a search about one site. It needn't be the lowest there, nor its charge the stable one. The cell has one defect for about 100 O, and a uniform background cancels any charge. Its O are matched to the perfect film's by the least movement, which also names any vacant site, and a distance from the defect is from the nearest of that site and its H. r²SCAN and LAK are meta-GGAs, and HSE06 is a screened hybrid. A quadrupole coupling, as NMR sees it, is C_Q = eQV_zz/h, where V_zz is the largest principal value in size of the electric field gradient at the nucleus, with the atoms at rest and no spin. η is that tensor's asymmetry, from 0 to 1, and near 1 the sign of C_Q means little. Q is 2.85783 for ²H, −25.58 for ¹⁷O, 772 for ¹¹⁵In, 107 for ⁷¹Ga and 122 for ⁶⁷Zn, in mb (Pyykkö, Mol. Phys. 116, 1328, 2018), the last good to 8%. The cores are frozen, so their polarisation is left out. The atoms described are any H, any hydroxyl's O, the nearest metal to any H on metal and, where electrons are trapped, the nearby metal or pair of metals whose spheres gain most s electrons in r²SCAN. Beside an H, those must also match the metals that hold the electrons in our DFT code. If that leaves no O or no metal, the most changed one is added, which is that within 4 Å whose 1s level the defect moves most, up or down. In, Ga and Zn count as bonded to O within 2.65, 2.35 and 2.5 Å, and to H within 2.45, 2.2 and 2.25, and H to O within 1.3. Against PySCF's r²SCAN with all electrons in 11 small molecules, the gradients at In, Ga and Zn were on average 10 to 12% too small with the usual potentials, and 2 to 4% with semicore ones, which free the next s and p shells. With either they were about 4% too small at O, and 3% too large at H. In four cells of amorphous InGaZnO₄, semicore potentials raised In's by 10%, Ga's by 9% and Zn's by 4%. No value here is corrected for that. In five defects' cells with the usual potentials, a cutoff of 600 eV or four k-points moved an element's in r²SCAN by under 1% on average. No larger cell was tried, and no second code has repeated a film. Against seven measured couplings of Zn, Ga and O in crystalline oxides and hydroxides, r²SCAN's median miss was 20%, which misses our bar of 15%, LAK's 20% and HSE06's 18%. r²SCAN's were 20 to 26% too small at three Ga, 43% at the one Zn, and up to 17% too large at three O. With semicore potentials, which we tried afterwards, its median miss was 18%. We found none at In or H, or in a film. Sites with no such form, which can be most of them, give no value. Two sites that lead to one form count once, and a quantity is over those that have it in all its methods. The methods share their atoms, so they can agree on a difference that is only the sample's scatter."], "members": [{"member": "In:Ga:Zn = 5:1:3, cooled at 10 K/ps", "note": "Over 7 values, with a standard error of about 2.0. In 7, the form is shallow in r²SCAN, and may ionise in a larger cell. In 7, the form is of a sort that in HSE06 is almost never as stable as charge +1, except in Ga-rich films with no In. In 4, the form leaves a lasting rearrangement of the film. In 2, the form lies over another that a wider search found at its site.", "r²SCAN": 17.8, "LAK": 18.4, "HSE06": 18.7}, {"member": "In:Ga:Zn = 5:1:6, cooled at 10 K/ps", "note": "Over 12 values, with a standard error of about 1.3. In 8, the form leaves a lasting rearrangement of the film. In 12, the form is of a sort that in HSE06 is almost never as stable as charge +1, except in Ga-rich films with no In. In 11, the form is shallow in r²SCAN, and may ionise in a larger cell. In 2, the form relaxes to another structure in HSE06. In 1, the form lies over another that a wider search found at its site.", "r²SCAN": 17.0, "LAK": 17.5, "HSE06": 17.9}], "agreement": {"margin": 2.8, "all methods": {"on_each_member's_sign": {"agree": 2, "disagree": 0}, "on_each_pair's_order": {"agree": 0, "disagree": 0, "too_close_to_tell": 1}}, "LAK against r²SCAN": {"on_each_member's_sign": {"agree": 2, "disagree": 0}, "on_each_pair's_order": {"agree": 0, "disagree": 0, "too_close_to_tell": 1}, "mean_difference": 0.55, "mean_absolute_difference_as_percent_of_the_mean_size": 3.2, "mean_absolute_difference_in_changes_between_members_as_percent_of_their_mean_size": null}, "HSE06 against r²SCAN": {"on_each_member's_sign": {"agree": 2, "disagree": 0}, "on_each_pair's_order": {"agree": 0, "disagree": 0, "too_close_to_tell": 1}, "mean_difference": 0.9, "mean_absolute_difference_as_percent_of_the_mean_size": 5.2, "mean_absolute_difference_in_changes_between_members_as_percent_of_their_mean_size": null}}}, {"quantity": "the mean over a film of the size of ⁶⁷Zn's C_Q at the most changed metal within 4 Å at charge +1, in MHz", "methods_and_checks": ["Plane-wave PAW DFT in VASP 6.6.1, with the potentials In_d, Ga_d_GW, Zn, O and H, at 450 eV, in a periodic amorphous cell of about 72 metal atoms, made self-consistent at the one k-point (¼, ¼, ¼). Each run begins with a rough one in PBEsol, which in a charged cell gives a BRMIX warning, as it starts from neutral atoms. Every run is a single point at a structure that r²SCAN relaxed in our DFT code, in a cell that a learned potential had quenched. A defect's structure is a minimum from a search about one site. It needn't be the lowest there, nor its charge the stable one. The cell has one defect for about 100 O, and a uniform background cancels any charge. Its O are matched to the perfect film's by the least movement, which also names any vacant site, and a distance from the defect is from the nearest of that site and its H. r²SCAN and LAK are meta-GGAs, and HSE06 is a screened hybrid. A quadrupole coupling, as NMR sees it, is C_Q = eQV_zz/h, where V_zz is the largest principal value in size of the electric field gradient at the nucleus, with the atoms at rest and no spin. η is that tensor's asymmetry, from 0 to 1, and near 1 the sign of C_Q means little. Q is 2.85783 for ²H, −25.58 for ¹⁷O, 772 for ¹¹⁵In, 107 for ⁷¹Ga and 122 for ⁶⁷Zn, in mb (Pyykkö, Mol. Phys. 116, 1328, 2018), the last good to 8%. The cores are frozen, so their polarisation is left out. The atoms described are any H, any hydroxyl's O, the nearest metal to any H on metal and, where electrons are trapped, the nearby metal or pair of metals whose spheres gain most s electrons in r²SCAN. Beside an H, those must also match the metals that hold the electrons in our DFT code. If that leaves no O or no metal, the most changed one is added, which is that within 4 Å whose 1s level the defect moves most, up or down. In, Ga and Zn count as bonded to O within 2.65, 2.35 and 2.5 Å, and to H within 2.45, 2.2 and 2.25, and H to O within 1.3. Against PySCF's r²SCAN with all electrons in 11 small molecules, the gradients at In, Ga and Zn were on average 10 to 12% too small with the usual potentials, and 2 to 4% with semicore ones, which free the next s and p shells. With either they were about 4% too small at O, and 3% too large at H. In four cells of amorphous InGaZnO₄, semicore potentials raised In's by 10%, Ga's by 9% and Zn's by 4%. No value here is corrected for that. In five defects' cells with the usual potentials, a cutoff of 600 eV or four k-points moved an element's in r²SCAN by under 1% on average. No larger cell was tried, and no second code has repeated a film. Against seven measured couplings of Zn, Ga and O in crystalline oxides and hydroxides, r²SCAN's median miss was 20%, which misses our bar of 15%, LAK's 20% and HSE06's 18%. r²SCAN's were 20 to 26% too small at three Ga, 43% at the one Zn, and up to 17% too large at three O. With semicore potentials, which we tried afterwards, its median miss was 18%. We found none at In or H, or in a film. Sites with no such form, which can be most of them, give no value. Two sites that lead to one form count once, and a quantity is over those that have it in all its methods. The methods share their atoms, so they can agree on a difference that is only the sample's scatter."], "members": [{"member": "In:Ga:Zn = 5:1:3, cooled at 10 K/ps", "note": "Over 8 values, with a standard error of about 3.8. In 2, the form leaves a lasting rearrangement of the film. In 1, the form relaxes to another structure in HSE06. In 1, the form lies over another that a wider search found at its site."}, {"member": "In:Ga:Zn = 5:1:6, cooled at 10 K/ps", "note": "Over 17 values, with a standard error of about 1.7. In 3, the form leaves a lasting rearrangement of the film. In 1, the form relaxes to another structure in HSE06.", "r²SCAN": 23.0, "LAK": 23.5, "HSE06": 23.5}]}, {"quantity": "the mean over a film of the size of ⁶⁷Zn's C_Q at the nearest metal to an H on metal at charge −1, in MHz", "methods_and_checks": ["Plane-wave PAW DFT in VASP 6.6.1, with the potentials In_d, Ga_d_GW, Zn, O and H, at 450 eV, in a periodic amorphous cell of about 72 metal atoms, made self-consistent at the one k-point (¼, ¼, ¼). Each run begins with a rough one in PBEsol, which in a charged cell gives a BRMIX warning, as it starts from neutral atoms. Every run is a single point at a structure that r²SCAN relaxed in our DFT code, in a cell that a learned potential had quenched. A defect's structure is a minimum from a search about one site. It needn't be the lowest there, nor its charge the stable one. The cell has one defect for about 100 O, and a uniform background cancels any charge. Its O are matched to the perfect film's by the least movement, which also names any vacant site, and a distance from the defect is from the nearest of that site and its H. r²SCAN and LAK are meta-GGAs, and HSE06 is a screened hybrid. A quadrupole coupling, as NMR sees it, is C_Q = eQV_zz/h, where V_zz is the largest principal value in size of the electric field gradient at the nucleus, with the atoms at rest and no spin. η is that tensor's asymmetry, from 0 to 1, and near 1 the sign of C_Q means little. Q is 2.85783 for ²H, −25.58 for ¹⁷O, 772 for ¹¹⁵In, 107 for ⁷¹Ga and 122 for ⁶⁷Zn, in mb (Pyykkö, Mol. Phys. 116, 1328, 2018), the last good to 8%. The cores are frozen, so their polarisation is left out. The atoms described are any H, any hydroxyl's O, the nearest metal to any H on metal and, where electrons are trapped, the nearby metal or pair of metals whose spheres gain most s electrons in r²SCAN. Beside an H, those must also match the metals that hold the electrons in our DFT code. If that leaves no O or no metal, the most changed one is added, which is that within 4 Å whose 1s level the defect moves most, up or down. In, Ga and Zn count as bonded to O within 2.65, 2.35 and 2.5 Å, and to H within 2.45, 2.2 and 2.25, and H to O within 1.3. Against PySCF's r²SCAN with all electrons in 11 small molecules, the gradients at In, Ga and Zn were on average 10 to 12% too small with the usual potentials, and 2 to 4% with semicore ones, which free the next s and p shells. With either they were about 4% too small at O, and 3% too large at H. In four cells of amorphous InGaZnO₄, semicore potentials raised In's by 10%, Ga's by 9% and Zn's by 4%. No value here is corrected for that. In five defects' cells with the usual potentials, a cutoff of 600 eV or four k-points moved an element's in r²SCAN by under 1% on average. No larger cell was tried, and no second code has repeated a film. Against seven measured couplings of Zn, Ga and O in crystalline oxides and hydroxides, r²SCAN's median miss was 20%, which misses our bar of 15%, LAK's 20% and HSE06's 18%. r²SCAN's were 20 to 26% too small at three Ga, 43% at the one Zn, and up to 17% too large at three O. With semicore potentials, which we tried afterwards, its median miss was 18%. We found none at In or H, or in a film. Sites with no such form, which can be most of them, give no value. Two sites that lead to one form count once, and a quantity is over those that have it in all its methods. The methods share their atoms, so they can agree on a difference that is only the sample's scatter."], "members": [{"member": "In:Ga:Zn = 5:1:3, cooled at 10 K/ps", "note": "Over 11 values, with a standard error of about 2.1. In 11, the form is of a sort that usually isn't the lowest at this charge. In 3, the form leaves a lasting rearrangement of the film."}, {"member": "In:Ga:Zn = 5:1:6, cooled at 10 K/ps", "note": "Over 18 values, with a standard error of about 1.6. In 18, the form is of a sort that usually isn't the lowest at this charge. In 6, the form leaves a lasting rearrangement of the film."}]}]}